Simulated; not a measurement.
{"formula": "Zn2Si2AsP3", "space_group": "C2", "property": "point defect", "of": {"defect": "Ho on Zn's site"}, "method": {"name": "HSE06 supercell at one k-point, with the atoms held where r²SCAN left them after a search in PBEsol, and corrected for its size, with the 4f electrons of Ho held in the core, as many as Ho³⁺ has", "program": "VASP 6.6.1, with our DFT code for the band gap and the permittivities, and pydefect 0.10.1 for the correction", "known_error": "This sort of defect wasn't checked systematically, but donors' levels deeper than 0.1 eV were 0.3 eV from measured ones on average, and anion vacancies' 0.5 eV; any level at which the 4f shell of Ho gains or loses an electron is missing, and so is any charge that needs one."}, "notes": ["Charges from +1 to −3 were calculated, in a supercell of 48 atoms whose images lie 10.1 Å apart. There, at one k-point, VASP relaxed 20 defect structures with PBEsol, and then, with r²SCAN, the best at each charge that the defect held. A relaxation stops, often at its first step in the second functional, once it is predicted to gain under 4 meV more in the first or 8 meV in the second, and that gain is counted. One that runs out of steps may have up to 50 meV left. The size correction (after Kumagai and Oba) uses a static permittivity of 11.5 to 11.6 by axis.", "The 4f electrons of Ho are held in the core, so any band edge, level or trapping that they would bring is left out.", "Only the nearest neighbours are listed, so longer bonds may be left out.", "The remaining notes are on the crystal's structure and ground state.", "The gap in r²SCAN is typically 20 to 30% too narrow, by our tests."], "structure": {"cell": {"a": 11.867, "b": 5.424, "c": 5.443, "beta": 116.99}, "sites": [["Zn", "4c", 0.1287, 0, 0.8704], ["Si", "4c", 0.1269, 0.5136, 0.3824], ["As", "2a", 0, 0.2698, 0], ["P", "2b", 0, 0.7427, 0.5], ["P", "4c", 0.2499, 0.7595, 0.268]], "relaxed_in": "r²SCAN", "starting_structure": "a calculated one from the Materials Project"}, "values": {"host_band_gap_eV": 1.9, "stable_charges": [1, 0], "transition_levels": [{"charges": "+1/0", "above_valence_band_eV": 1.82, "below_conduction_band_eV": 0.08}]}, "ground_state": {"method": "r²SCAN", "program": "our DFT code", "energy_above_hull_meV_per_atom": 4, "magnetic_order": "none"}, "notes_on_the_results": {"notes": ["VASP then ran HSE06 on three of the defect's structures and on the perfect cell, with the atoms held. Those are the states that were stable in r²SCAN or might become so, and the hybrid hasn't tested any other charge. The valence-band top is the perfect cell's highest level, moved by r²SCAN's step from its k-point to the true top, and the gap of 1.9 eV is HSE06's by our DFT code.", "As the Fermi level rises through the gap, the defect's charge goes from +1 to 0. (+1/0) lies 1.82 eV above the valence-band top and 0.08 eV below the conduction-band bottom. No negative state was found to be stable in the gap (though the crossing (0/−1) lies only 0.08 eV inside the conduction band).", "Counting from the valence-band top, the study from r²SCAN's energies, in the same gap, has (+1/0) at 1.75 eV.", "At a charge of +1, it has 3 P at 2.61 Å and 1 As at 2.73 Å, where Zn had 3 P at 2.37 Å and 1 As at 2.44 Å. At a charge of 0, with one unpaired electron and 48% of the atoms' spin on one Ho, it has 3 P at 2.59 to 2.63 Å, 1 As at 2.96 Å and 1 Si at 3.10 Å, where Zn had 3 P at 2.37 Å and 1 As at 2.44 Å, and lies 0.7 Å off the site."]}, "run_times": {"this_property": ["Our DFT code, r²SCAN single point (8 atoms, 60 k-points): 5 s on 4 vCPUs (Intel Xeon).", "Our DFT code, HSE06 single point with band energies (8 atoms, 5×5×5 k-mesh, bands at 3 k-points): 59 s on 16 vCPUs (Intel Xeon).", "Our DFT code, r²SCAN single point with band energies (8 atoms, 128 k-points, bands at 4 k-points): 8 s on 4 vCPUs (Intel Xeon).", "Our DFT code, r²SCAN DFPT Γ-point phonons, permittivity and Born charges with their ground state (8 atoms, 128 k-points, 320-point k-mesh for the field's response in a reduced basis): 3.0 min on 16 vCPUs (Intel Xeon).", "pydefect, finite-size charge corrections, 23 runs: 1 to 3 s each on 4 vCPUs, summing to 48 s.", "Its runs, timed or not, include those on the perfect crystal, and the semilocal search for the defect's structures."]}}